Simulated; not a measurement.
{"formula": "Sr2SiO4", "space_group": "Pnma", "property": "dielectric response", "method": {"name": "r²SCAN perturbation theory, at 0 K", "program": "dft", "known_error": "In our tests against measurements, in r²SCAN, electronic permittivities of main-group and closed-shell compounds were typically 4% too high (65 crystals)."}, "notes": ["The indices and the reflectance, at normal incidence, hold well below the gap and above the vibrations, and the polarisability is by Clausius and Mossotti's relation. A single permittivity is a mean over directions, and the single index and the reflectance follow from the mean electronic permittivity. The principal indices are listed lowest first, and the birefringence is their spread.", "Tensors have x along a and y in the plane of a and b, and a Born tensor is that of the atom at its site's listed position, with a row for each direction of the field. An element's sites are numbered in the structure's order.", "The listed frequencies are harmonic, at Γ and transverse, with each degenerate set given once, and a negative one is imaginary. Stability away from Γ wasn't calculated.", "The remaining notes are on the crystal's structure and ground state.", "A real form can lie above another if it is made at high pressure or temperature. DFT can also misrank two forms, as r²SCAN puts rutile above anatase, and hcp Co above bcc.", "The gap in r²SCAN is typically 20 to 30% too narrow, by our tests."], "caution": "The crystal's structure or ground state is in some doubt; see the notes after the results.", "values": {"static_permittivity": null, "electronic_permittivity": 3.1, "ionic_permittivity": null, "refractive_index": 1.76, "principal_refractive_indices": [1.747, 1.749, 1.784], "birefringence": 0.038, "reflectance_below_the_gap": 0.076, "electronic_polarisability_Å3_per_formula_unit": 9.56, "static_permittivity_tensor": null, "electronic_permittivity_tensor": [[3.18, 0, 0], [0, 3.06, 0], [0, 0, 3.05]], "born_charges_e": [{"site": "Sr1", "mean": 2.51, "tensor": [[2.55, 0, -0.06], [0, 2.36, 0], [-0.1, 0, 2.62]]}, {"site": "Sr2", "mean": 2.54, "tensor": [[2.8, 0, -0.01], [0, 2.46, 0], [0.02, 0, 2.35]]}, {"site": "Si", "mean": 2.82, "tensor": [[2.95, 0, -0.03], [0, 2.91, 0], [-0.04, 0, 2.6]]}, {"site": "O1", "mean": -1.96, "tensor": [[-2.73, 0, -0.08], [0, -1.56, 0], [-0.06, 0, -1.58]]}, {"site": "O2", "mean": -1.99, "tensor": [[-1.91, 0, -0.25], [0, -1.73, 0], [-0.22, 0, -2.32]]}, {"site": "O3", "mean": -1.96, "tensor": [[-1.83, -0.19, 0.14], [-0.22, -2.22, 0.32], [0.12, 0.35, -1.83]]}], "infrared_active_frequencies_cm-1": [60, 70, 92, 106, 120, 130, 150, 155, 175, 193, 198, 200, 211, 232, 243, 260, 347, 373, 405, 489, 493, 507, 519, 524, 847, 849, 895, 920, 945, 966, 970], "permittivity_that_each_adds": null, "other_optical_frequencies_cm-1": [-55, -39, 71, 75, 82, 83, 84, 85, 95, 111, 128, 135, 136, 139, 143, 158, 163, 167, 174, 178, 181, 195, 197, 207, 218, 222, 230, 249, 270, 338, 358, 365, 378, 386, 486, 498, 503, 505, 508, 541, 552, 846, 851, 881, 893, 921, 921, 921, 960, 978], "highest_polar_longitudinal_frequency_cm-1": 1033}, "measured": ["Measured: refractive index 1.732 (orthorhombic, at 589 nm, middle principal value).", "Measured: refractive index 1.7275 (orthorhombic, at 589 nm, least principal value)."], "structure": {"cell": {"a": 7.076, "b": 5.601, "c": 9.82}, "sites": [["Sr", "4c", 0.0038, 0.25, 0.1965], ["Sr", "4c", 0.3449, 0.25, 0.9253], ["Si", "4c", 0.2788, 0.25, 0.5795], ["O", "4c", 0.0072, 0.25, 0.9259], ["O", "4c", 0.1844, 0.25, 0.426], ["O", "8d", 0.1982, 0.012, 0.6549]], "relaxed_in": "r²SCAN", "starting_structure": "a calculated one from the Materials Project"}, "ground_state": {"method": "r²SCAN", "program": "dft", "energy_above_hull_meV_per_atom": 6, "magnetic_order": "none"}, "notes_on_the_results": {"notes": ["The static permittivity is too unsure to count as a result. A vibration at Γ is imaginary, at 55i cm⁻¹, so in r²SCAN the crystal would distort, unless zero-point motion or heat holds it. The ions' response holds only at a minimum. Moving the atoms along the vibration at 55i cm⁻¹ would lower the space group to P2_1/c. As calculated, the static permittivity would be 9.99 along a, 23.5 along b and 17.7 along c, with a mean of 17.1.", "The lowest optical vibration's kinetic energy is 97% O, and the highest one's 55% O and 45% Si.", "By site, the lowest vibration's kinetic energy is 51% O3 and 44% O2.", "The structure's symmetry forbids piezoelectricity.", "The remaining notes are on the crystal's structure and ground state.", "The crystal lies 6 meV per atom above another structure of this formula, one from the Materials Project in space group P2_1/c."]}, "run_times": {"this_property": ["r²SCAN DFPT Γ-point phonons, permittivity and Born charges with their ground state (28 atoms, 24 k-points): 11 min on 16 vCPUs (AMD EPYC)."]}}